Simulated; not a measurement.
{"formula": "CsYZnBr6", "space_group": "P312", "property": "relaxed structure and formation energy", "method": {"name": "r²SCAN+rVV10", "program": "dft"}, "notes": ["A learned potential took the relaxation's first steps, and DFT finished it. No distortion of lower symmetry was looked for, except any that an order of spins or orbitals brings, so the crystal may be unstable against one.", "The hull is built from a list of measured and predicted phases of these elements, in the same method. Most of those were relaxed by a learned potential and then loosely by DFT, which in a few left the potential's cell as it was.", "In our tests the cohesive energies of 22 transition metals missed by 0.4 eV per atom on average, and a compound carries its elements' errors in proportion.", "Our list of phases has no other structure of this formula, so none was compared.", "The gap of a halide in r²SCAN+rVV10 is typically 25 to 35% too narrow, by our tests."], "structure": {"cell": {"a": 6.962, "c": 8.094}, "sites": [["Cs", "1a", 0, 0, 0], ["Y", "1d", "1/3", "2/3", 0.5], ["Zn", "1f", "2/3", "1/3", 0.5], ["Br", "6l", 0.3745, 0.0181, 0.692]], "relaxed_in": "r²SCAN+rVV10", "before_relaxation": {"source": "a calculated one from the Alexandria database", "space_group": "P312", "cell": {"a": 7.137, "c": 8.182}, "sites": [["Cs", "1a", 0, 0, 0], ["Y", "1d", "1/3", "2/3", 0.5], ["Zn", "1f", "2/3", "1/3", 0.5], ["Br", "6l", 0.3833, 0.0156, 0.693]]}}, "values": {"formation_energy_eV_per_atom": -1.713, "energy_above_hull_meV_per_atom": 68, "cohesive_energy_eV_per_atom": 3.46, "band_gap_eV": 3.95, "gap_is_direct": true, "least_direct_gap_eV": 3.95, "density_g_per_cm3": 3.75, "volume_Å3_per_atom": 37.75, "magnetic_order": "none", "dimensions_of_bonding": 3, "is_polar": false, "nearest_neighbours_Å": {"Zn–Br": 2.63, "Y–Br": 2.79, "Cs–Br": 3.56}, "neighbours": {"Cs": "6 Br at 3.56 Å [CsBr₆ octahedron, angles 76 to 106°]", "Y": "6 Br at 2.79 Å [YBr₆ octahedron, angles 81 to 96°]", "Zn": "6 Br at 2.63 Å [ZnBr₆ octahedron, angles 87 to 96°]", "Br": "1 Zn at 2.63 Å, 1 Y at 2.79 Å and 1 Cs at 3.56 Å"}, "lowest_mixture_of_other_formulas": [{"formula": "Cs3Y2Br9", "space_group": "R-3c", "share_of_atoms": 0.389, "formation_energy_eV_per_atom": -2.172, "structure_is_from": "the Materials Project"}, {"formula": "ZnBr2", "space_group": "I4_1/acd", "share_of_atoms": 0.333, "formation_energy_eV_per_atom": -1.011, "structure_is_from": "the Materials Project"}, {"formula": "CsY2Br7", "space_group": "Pnma", "share_of_atoms": 0.278, "formation_energy_eV_per_atom": -2.16, "structure_is_by_analogy": true}], "energy_above_that_mixture_meV_per_atom": 68}, "notes_on_the_results": {"notes": ["Through its 6 Br, Y shares edges with 3 Zn. Through its 6 Br, Zn shares edges with 3 Y. That count leaves out Cs.", "The formation energy is relative to bcc Cs, hcp Y (ferromagnetic in r²SCAN+rVV10, unlike the real metal; the moments lower that metal by about 40 meV per Y atom), hcp Zn and solid Br₂.", "No moments survive from a start with parallel spins.", "The band gap is direct, at Γ. The valence bands are as high at A, to within 0.01 eV."], "on_the_method": {"known_error": "On compounds with a large volume per atom in our tests, it missed measured formation enthalpies by 0.06 eV per atom and volumes by 1.7% on average. Its competing phases and elements may have used any of our builds. Put on one zero, their energies agreed within 0.13 meV per atom in nine of ten, but about one magnetic run in fifty ended in another state."}}, "run_times": {"relaxation_and_ground_state": ["The learned potential PET-MAD, first guess at the structure, which DFT may not use (9 atoms): 9 s on 4 vCPUs (Intel Xeon).", "r²SCAN+rVV10 single point (9 atoms, 48 k-points, spin-polarised): 14 s on 4 vCPUs (Intel Xeon).", "r²SCAN+rVV10 relaxation (9 atoms, 48 k-points, 7 steps): 31 s on 4 vCPUs (Intel Xeon).", "r²SCAN+rVV10 relaxation (9 atoms, 150 k-points, 2 steps): 18 s on 16 vCPUs (Intel Xeon).", "r²SCAN+rVV10 single point with band energies, 2 runs (9 atoms, 48 k-points): 16 s (bands at 13 k-points) and 19 s (bands at 38 k-points) on 4 vCPUs (Intel Xeon).", "Together these used 11 vCPU-minutes."]}}